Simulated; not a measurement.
{"material": "TiN(001) on NaF(001) (rock salt structure)", "family": "metal films on oxides and halides", "design": {"metal": "TiN(001)", "substrate": "NaF(001)"}, "interface": "TiN(001) on NaF(001) (rock salt structure)", "metal_structure": "rock salt", "model": "A clean film on a clean face, at 0 K. It is strained to a common cell with at least six of its atoms to a layer, and never to a smaller one or a multiple of that, even where the two lattices match, so it usually meets the face at many different sites. The work of adhesion is the work to part them, or twice the metal's surface energy if that is less. The contact angle follows from it by the Young–Dupré equation.", "method": "r²SCAN+rVV10 with PAW at 450 eV, in the DFT code. The learned potential PET-MAD searched for the face's reconstruction and the film's placing, and DFT relaxed the lowest that it found, with the ceramic's lower half held and the film's outer layers rigid. There is no dipole correction. Each material's crystal and surface energy, and an insulator's band edges, were calculated once beforehand, and aren't among this design's timed runs.", "check_against_measurements": {"summary": "The work of adhesion was compared with published wetting, mostly read at second hand (Harding 1970, Ogino 1973, Li 1992, Gladkikh 2015, and others). Nearly all is of liquid drops, whose works were divided by 0.78, the median ratio of the liquids' measured tensions to the calculated surface energies. On 46 pairs, changes were 0.73 J/m² off, against 0.84 for predicting none, but changes of substrate alone were no better than predicting none, and Fe, Co and Ni on silica came out about 1 J/m² too low. So the least change is supported only for a change of metal. A single contact angle, fitted to all pairs, does better, at 0.60. Pairs that reacted in the laboratory were left out, though some are allowed here, such as Ti on MgO. The angle was not scored, and the height and the barrier are unchecked. Three pairs that were found later, on Y₂O₃ and BaTiO₃, were missed by 0.4 to 0.6 J/m², and leave those figures nearly as they are. Only 16 of the listed crystals were compared, so the rest are unchecked, as are films of Sb, Bi and compounds.", "properties": {"work of adhesion": {"bar": "missed, with an error in a change of 0.73 J/m² where at most 0.45 was allowed, and 73% of signs right where 80% were needed", "least_change_taken_as_resolved": "0.8 J/m²"}}, "failed": {"a work of adhesion's change between two substrates": "an error in a change of 0.68 J/m², against a bar of 0.45 and 0.60 for predicting no change"}}, "warnings": ["The film is perfectly ordered, and none of its elements is let gather at a face. Its contact angle is only formal."], "work_of_adhesion_J_per_m2": 0.33, "work_to_part_J_per_m2": 0.33, "work_to_part_before_sides_relax_J_per_m2": 0.52, "work_to_part_by_PET_MAD_J_per_m2": 0.24, "given_back_as_sides_relax_J_per_m2": {"film": 0.05, "ceramic": 0.13}, "contact_angle_degrees": 144, "metal_surface_energy_J_per_m2": 1.78, "ceramic_surface_energy_mean_of_both_faces_J_per_m2": 0.44, "first_layer_above_highest_ceramic_atom_angstrom": 2.37, "first_layer_to_nearest_ceramic_atom": {"N–F": {"least_angstrom": 2.92, "mean_angstrom": 3.21, "film_atoms": 9, "film_atoms_near_the_least": 7, "near_means_within_angstrom": 0.35}, "N–Na": {"least_angstrom": 2.92, "mean_angstrom": 3.18, "film_atoms": 9, "film_atoms_near_the_least": 6, "near_means_within_angstrom": 0.35}, "Ti–F": {"least_angstrom": 2.36, "mean_angstrom": 3.24, "film_atoms": 9, "film_atoms_near_the_least": 2, "near_means_within_angstrom": 0.35}, "Ti–Na": {"least_angstrom": 3.08, "mean_angstrom": 3.31, "film_atoms": 9, "film_atoms_near_the_least": 6, "near_means_within_angstrom": 0.35}}, "in_the_top_angstrom_of_a_cell_of_the_bare_face": "1 F and 1 Na", "area_angstrom2": 83.6, "film_principal_strains": [0.0199, 0.0199], "angle_as_laid_between_film_shortest_in_plane_bond_and_face_shortest_repeat_degrees": 0.0, "k_mesh": [3, 3, 1], "electron_barrier_with_HSE06_edges_eV": 2.18, "ceramic_HSE06_gap_on_its_mesh_eV": 8.73, "barrier_range_over_the_middle_atoms_eV": 0.58, "barrier_definition": "The bulk's HSE06 conduction edge, lined up on the electrostatic potential at the slab's middle atoms, less the slab's r²SCAN+rVV10 Fermi level. The range is the span of those atoms' line-ups. That span is between single sites of a thin, relaxed slab, and isn't the mean's error. In 173 test designs the innermost atoms alone moved the mean by at most about 0.25 eV.", "bulk_HSE06_and_r2SCAN_edges_seconds_on_16_CPUs": 4, "structure_relaxed_by_PET_MAD": {"cell_angstrom": [[6.464, 6.464, 0.0], [-6.464, 6.464, 0.0], [0.0, 0.0, 27.219]], "elements": ["F", "F", "F", "F", "F", "F", "F", "F", "Na", "Na", "Na", "Na", "Na", "Na", "Na", "Na", "F", "F", "F", "F", "F", "F", "F", "F", "Na", "Na", "Na", "Na", "Na", "Na", "Na", "Na", "F", "F", "F", "F", "F", "F", "F", "F", "Na", "Na", "Na", "Na", "Na", "Na", "Na", "Na", "F", "F", "F", "F", "F", "F", "F", "F", "Na", "Na", "Na", "Na", "Na", "Na", "Na", "Na", "Ti", "Ti", "Ti", "Ti", "Ti", "Ti", "Ti", "Ti", "Ti", "N", "N", "N", "N", "N", "N", "N", "N", "N", "Ti", "Ti", "Ti", "Ti", "Ti", "Ti", "Ti", "Ti", "Ti", "N", "N", "N", "N", "N", "N", "N", "N", "N", "Ti", "Ti", "Ti", "Ti", "Ti", "Ti", "Ti", "Ti", "Ti", "N", "N", "N", "N", "N", "N", "N", "N", "N", "Ti", "Ti", "Ti", "Ti", "Ti", "Ti", "Ti", "Ti", "Ti", "N", "N", "N", "N", "N", "N", "N", "N", "N"], "positions_angstrom": [[-1.614, 4.845, 5.5], [-1.614, 8.077, 5.5], [-4.846, 8.077, 5.5], [1.618, 4.845, 5.5], [1.618, 8.077, 5.5], [1.618, 11.308, 5.5], [-1.614, 11.308, 5.5], [4.85, 8.077, 5.5], [3.233, 9.692, 5.533], [-3.231, 6.46, 5.533], [0.001, 12.924, 5.533], [0.001, 3.228, 5.533], [0.001, 6.46, 5.533], [0.001, 9.692, 5.533], [-3.231, 9.692, 5.533], [3.233, 6.46, 5.533], [-3.232, 3.232, 7.819], [-3.232, 6.464, 7.819], [0.0, 0.0, 7.819], [0.0, 3.232, 7.819], [-0.0, 6.464, 7.819], [0.0, 9.696, 7.819], [3.232, 3.232, 7.819], [3.232, 6.464, 7.819], [-1.616, 4.848, 7.819], [-1.616, 8.08, 7.819], [1.616, 1.616, 7.819], [1.616, 4.848, 7.819], [1.616, 8.08, 7.819], [-4.848, 4.848, 7.819], [4.848, 4.848, 7.819], [-1.616, 1.616, 7.819], [-1.589, 4.868, 10.174], [-1.588, 8.064, 10.175], [1.606, 1.649, 10.121], [1.608, 4.928, 10.26], [1.608, 8.004, 10.261], [-4.858, 4.818, 10.122], [4.802, 4.866, 10.178], [-1.663, 1.601, 10.178], [-3.242, 3.247, 10.123], [-3.266, 6.466, 10.105], [0.012, 0.002, 10.102], [-0.013, 3.222, 10.125], [-0.035, 6.466, 10.017], [-0.013, 9.71, 10.125], [3.222, 3.221, 10.123], [3.249, 6.466, 10.02], [-3.255, 3.238, 12.452], [-3.286, 6.467, 12.353], [0.015, 0.004, 12.353], [-0.016, 3.236, 12.44], [-0.219, 6.468, 13.173], [-0.016, 9.7, 12.444], [3.209, 3.234, 12.451], [3.41, 6.469, 13.183], [-1.67, 4.841, 12.44], [-1.67, 8.095, 12.442], [1.594, 1.631, 12.415], [1.592, 4.816, 12.486], [1.592, 8.119, 12.487], [-4.869, 4.841, 12.415], [4.862, 4.838, 12.446], [-1.602, 1.635, 12.445], [-0.556, 15.103, 15.541], [1.584, 12.933, 15.536], [-2.739, 17.226, 15.538], [-2.761, 12.935, 15.384], [-0.556, 10.762, 15.54], [-4.88, 15.115, 15.58], [1.584, 17.215, 15.58], [3.725, 15.104, 15.539], [-0.536, 19.398, 15.386], [1.584, 15.084, 15.359], [3.739, 12.935, 15.37], [-0.571, 17.235, 15.374], [-0.57, 12.935, 15.372], [1.584, 10.785, 15.358], [-2.725, 15.098, 15.374], [-2.725, 10.772, 15.374], [-0.572, 8.635, 15.374], [-4.879, 12.935, 15.399], [-0.585, 17.274, 17.51], [1.582, 15.073, 17.524], [3.766, 12.933, 17.499], [-2.718, 15.058, 17.511], [-0.604, 12.934, 17.5], [1.582, 10.795, 17.524], [-4.881, 12.933, 17.511], [-2.718, 10.811, 17.51], [-0.584, 8.594, 17.51], [-0.57, 15.093, 17.502], [1.583, 12.933, 17.498], [-2.728, 17.237, 17.5], [-2.734, 12.934, 17.46], [-0.57, 10.773, 17.501], [-4.881, 15.092, 17.518], [1.582, 17.237, 17.518], [3.736, 15.093, 17.5], [-0.564, 19.398, 17.459], [-0.571, 15.09, 19.607], [1.584, 12.935, 19.607], [-2.726, 17.245, 19.607], [-2.726, 12.935, 19.607], [-0.571, 10.781, 19.607], [-4.88, 15.09, 19.607], [1.584, 17.245, 19.607], [3.738, 15.09, 19.607], [-0.571, 19.399, 19.607], [1.584, 15.09, 19.607], [3.738, 12.935, 19.607], [-0.571, 17.245, 19.607], [-0.571, 12.935, 19.607], [1.584, 10.781, 19.607], [-2.726, 15.09, 19.607], [-2.726, 10.781, 19.607], [-0.571, 8.626, 19.607], [-4.88, 12.935, 19.607], [-0.571, 17.245, 21.719], [1.584, 15.09, 21.719], [3.738, 12.935, 21.719], [-2.726, 15.09, 21.719], [-0.571, 12.935, 21.719], [1.584, 10.781, 21.719], [-4.88, 12.935, 21.719], [-2.726, 10.781, 21.719], [-0.571, 8.626, 21.719], [-0.571, 15.09, 21.719], [1.584, 12.935, 21.719], [-2.726, 17.245, 21.719], [-2.726, 12.935, 21.719], [-0.571, 10.781, 21.719], [-4.88, 15.09, 21.719], [1.584, 17.245, 21.719], [3.738, 15.09, 21.719], [-0.571, 19.399, 21.719]]}, "structure_relaxed_by_DFT": {"cell_angstrom": [[6.464, 6.464, 0.0], [-6.464, 6.464, 0.0], [0.0, 0.0, 27.219]], "elements": ["F", "F", "F", "F", "F", "F", "F", "F", "Na", "Na", "Na", "Na", "Na", "Na", "Na", "Na", "F", "F", "F", "F", "F", "F", "F", "F", "Na", "Na", "Na", "Na", "Na", "Na", "Na", "Na", "F", "F", "F", "F", "F", "F", "F", "F", "Na", "Na", "Na", "Na", "Na", "Na", "Na", "Na", "F", "F", "F", "F", "F", "F", "F", "F", "Na", "Na", "Na", "Na", "Na", "Na", "Na", "Na", "Ti", "Ti", "Ti", "Ti", "Ti", "Ti", "Ti", "Ti", "Ti", "N", "N", "N", "N", "N", "N", "N", "N", "N", "Ti", "Ti", "Ti", "Ti", "Ti", "Ti", "Ti", "Ti", "Ti", "N", "N", "N", "N", "N", "N", "N", "N", "N", "Ti", "Ti", "Ti", "Ti", "Ti", "Ti", "Ti", "Ti", "Ti", "N", "N", "N", "N", "N", "N", "N", "N", "N", "Ti", "Ti", "Ti", "Ti", "Ti", "Ti", "Ti", "Ti", "Ti", "N", "N", "N", "N", "N", "N", "N", "N", "N"], "positions_angstrom": [[-1.614, 4.845, 5.5], [-1.614, 8.077, 5.5], [-4.846, 8.077, 5.5], [1.618, 4.845, 5.5], [1.618, 8.077, 5.5], [1.618, 11.308, 5.5], [-1.614, 11.308, 5.5], [4.85, 8.077, 5.5], [3.233, 9.692, 5.533], [-3.231, 6.46, 5.533], [0.001, 12.924, 5.533], [0.001, 3.228, 5.533], [0.001, 6.46, 5.533], [0.001, 9.692, 5.533], [-3.231, 9.692, 5.533], [3.233, 6.46, 5.533], [-3.232, 3.232, 7.819], [-3.232, 6.464, 7.819], [0.0, 0.0, 7.819], [0.0, 3.232, 7.819], [0.0, 6.464, 7.819], [0.0, 9.696, 7.819], [3.232, 3.232, 7.819], [3.232, 6.464, 7.819], [-1.616, 4.848, 7.819], [-1.616, 8.08, 7.819], [1.616, 1.616, 7.819], [1.616, 4.848, 7.819], [1.616, 8.08, 7.819], [-4.848, 4.848, 7.819], [4.848, 4.848, 7.819], [-1.616, 1.616, 7.819], [-1.591, 4.864, 10.136], [-1.59, 8.066, 10.136], [1.61, 1.642, 10.089], [1.611, 4.923, 10.222], [1.61, 8.006, 10.223], [-4.854, 4.825, 10.089], [4.811, 4.866, 10.138], [-1.654, 1.601, 10.138], [-3.239, 3.245, 10.145], [-3.26, 6.465, 10.117], [0.016, 0.001, 10.117], [-0.006, 3.222, 10.144], [-0.033, 6.464, 10.069], [-0.006, 9.708, 10.145], [3.225, 3.221, 10.145], [3.252, 6.465, 10.067], [-3.245, 3.231, 12.371], [-3.269, 6.467, 12.313], [0.017, 0.003, 12.317], [-0.007, 3.238, 12.373], [-0.153, 6.466, 13.038], [-0.006, 9.695, 12.372], [3.22, 3.238, 12.371], [3.355, 6.466, 13.051], [-1.643, 4.839, 12.468], [-1.643, 8.093, 12.467], [1.606, 1.636, 12.455], [1.605, 4.863, 12.515], [1.605, 8.07, 12.515], [-4.858, 4.833, 12.454], [4.854, 4.84, 12.468], [-1.61, 1.628, 12.468], [-0.559, 15.099, 15.513], [1.584, 12.934, 15.511], [-2.736, 17.233, 15.511], [-2.765, 12.934, 15.382], [-0.559, 10.769, 15.513], [-4.88, 15.118, 15.543], [1.584, 17.215, 15.543], [3.728, 15.099, 15.511], [-0.53, 19.398, 15.386], [1.584, 15.082, 15.327], [3.741, 12.935, 15.353], [-0.571, 17.237, 15.348], [-0.572, 12.935, 15.354], [1.584, 10.787, 15.327], [-2.725, 15.096, 15.348], [-2.725, 10.773, 15.349], [-0.571, 8.632, 15.348], [-4.879, 12.935, 15.38], [-0.581, 17.271, 17.488], [1.584, 15.075, 17.501], [3.764, 12.935, 17.482], [-2.716, 15.062, 17.488], [-0.598, 12.935, 17.482], [1.584, 10.795, 17.501], [-4.88, 12.935, 17.489], [-2.716, 10.808, 17.488], [-0.581, 8.598, 17.488], [-0.57, 15.093, 17.474], [1.584, 12.935, 17.473], [-2.726, 17.24, 17.474], [-2.733, 12.934, 17.438], [-0.57, 10.776, 17.474], [-4.88, 15.092, 17.486], [1.584, 17.241, 17.487], [3.738, 15.093, 17.474], [-0.563, 19.398, 17.439], [-0.571, 15.089, 19.578], [1.583, 12.935, 19.578], [-2.726, 17.244, 19.578], [-2.726, 12.935, 19.578], [-0.571, 10.78, 19.578], [-4.881, 15.089, 19.578], [1.583, 17.244, 19.578], [3.738, 15.089, 19.578], [-0.571, 19.398, 19.578], [1.583, 15.089, 19.578], [3.738, 12.935, 19.578], [-0.571, 17.244, 19.578], [-0.571, 12.935, 19.578], [1.583, 10.78, 19.578], [-2.726, 15.089, 19.578], [-2.726, 10.78, 19.578], [-0.571, 8.625, 19.578], [-4.881, 12.935, 19.578], [-0.571, 17.244, 21.691], [1.583, 15.089, 21.691], [3.738, 12.934, 21.691], [-2.726, 15.089, 21.691], [-0.571, 12.934, 21.691], [1.583, 10.78, 21.691], [-4.881, 12.934, 21.691], [-2.726, 10.78, 21.691], [-0.571, 8.625, 21.691], [-0.571, 15.089, 21.691], [1.583, 12.935, 21.691], [-2.726, 17.244, 21.691], [-2.726, 12.935, 21.691], [-0.571, 10.78, 21.691], [-4.881, 15.089, 21.691], [1.583, 17.244, 21.691], [3.738, 15.089, 21.691], [-0.571, 19.398, 21.691]]}, "notes_on_the_results": {"warnings": ["The ceramic's top, from which the height is taken, is at its highest F, and 0.64 Å above the bare face's. Of the atoms in its outer 1 Å, 2 of 8 F have risen by 0.64 to 0.65 Å and 2 of 8 Na have risen by 0.12 Å. The rest have kept their heights within 0.1 Å."]}, "run_times": ["search of a film's placings with PET-MAD (136 atoms): 98 s on 16 vCPUs (AMD EPYC).", "r²SCAN+rVV10 relaxation of a slab, 5 runs (64 to 136 atoms): 35 to 221 s each on 16 vCPUs (AMD EPYC, Intel Xeon).", "r²SCAN+rVV10 levels of a slab (136 atoms): 62 s on 16 vCPUs (AMD EPYC)."]}